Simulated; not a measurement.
{"formula": "Sc2TiRu3", "space_group": "P4/mmm", "property": "orbital make-up of the electronic states", "method": {"name": "r²SCAN, with Löwdin's projections of the states", "program": "our DFT code", "known_error": "In our tests on 61 crystals, our DFT code and VASP agreed within 0.05 eV on a centre and 1 point on a share nine times in ten, but another choice of orbitals often changes a share by 10 to 60% of itself, and typically moves a centre by 0.1 eV, or by 0.3 for an early metal's d and 0.7 for a metal's p."}, "notes": ["Our DFT code projects the states on free atoms' orbitals, made orthogonal by Löwdin's method, and our own script averages over energy, so counts and shares are approximate.", "A shell's centre is the mean energy of the middle 80% of its filled states, over all its element's atoms, and its marks are the means around their 10% and 90% points. Its count includes its share of the bonds, so a formally empty shell has one too.", "Energies are from the Fermi level, and states are counted down to −12 eV, or −17 for Sc 3d and Ti 3d. A shell may have gaps between its marks, so its centre is a mean and needn't be a level. Weight in a distant band can pull a mark far out, and the centre too.", "Densities of states are of both spins, and are converged to about 5%, except beside narrow peaks and in dips. Those at the Fermi level are averaged over about 0.1 eV, so beside a steep edge they take in its tail.", "The rest of the states lies in shells that aren't named, such as most elements' outer s, or in no orbital, as between the atoms. Most metals' empty p shells aren't projected on, so their neighbours' counts and shares take in part of that weight.", "The d shell of Sc is wide enough to take in part of the neighbours' states, so its weight in the filled states and at the Fermi level can be too high."], "values": {"filled_shells": {"Sc 3d": {"electrons_per_atom": 1.8, "centre_eV": -1.84, "lower_mark_eV": -3.4, "upper_mark_eV": -0.4}, "Ti 3d": {"electrons_per_atom": 2.7, "centre_eV": -2.11, "lower_mark_eV": -3.6, "upper_mark_eV": -0.4}, "Ru 4d": {"electrons_per_atom": 7.5, "centre_eV": -1.93, "lower_mark_eV": -3.4, "upper_mark_eV": -0.6}}, "states_at_the_fermi_level_per_eV_per_atom": 0.58, "mean_states_per_eV_per_atom_in_ranges_from_the_fermi_level": {"−1.5 to 0 eV": 1.35, "−0.3 to 0 eV": 0.89, "0 to 0.3 eV": 0.43, "0 to 1.5 eV": 0.3}, "shares_at_the_fermi_level_percent": {"Ru 4d": 39, "Sc 3d": 21, "Ti 3d": 14, "the rest": 25}, "states_at_the_fermi_level_per_eV_per_atom_of_its_element": {"Sc 3d": 0.37, "Ti 3d": 0.5, "Ru 4d": 0.46}}, "structure": {"cell": {"a": 3.136, "c": 9.522}, "sites": [["Sc", "2g", 0, 0, 0.3314], ["Ti", "1a", 0, 0, 0], ["Ru", "1d", 0.5, 0.5, 0.5], ["Ru", "2h", 0.5, 0.5, 0.1547]], "relaxed_in": "r²SCAN", "starting_structure": "a calculated one from the Alexandria database"}, "ground_state": {"method": "r²SCAN", "program": "our DFT code", "energy_above_hull_meV_per_atom": 4, "magnetic_order": "none"}, "notes_on_the_results": {"notes": ["Within 1.5 eV of the Fermi level the density of states, per eV and atom and averaged over about 0.1 eV, is highest (1.82) at −1.15 eV. Within 1.5 eV of the Fermi level it is lowest (0.19) at +0.95 eV."]}, "run_times": {"this_property": ["Our DFT code, r²SCAN single point with density of states (6 atoms, 484 k-points, 3,087-point k-mesh for the density of states): 31 s on 4 vCPUs (AMD EPYC)."]}}